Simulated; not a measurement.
{"film": "amorphous In–Ga–Zn oxide (In:Ga:Zn = 2:1:1)", "defect": "an oxygen vacancy", "series": "Oxygen vacancies in amorphous In–Ga–Zn oxide (In:Ga:Zn = 2:1:1), from site to site", "method": "Plane-wave PAW DFT in our DFT code, at the one k-point (¼, ¼, ¼) and at the film's own fixed lattice. r²SCAN found the structures, with the middle of a smooth cutoff at 330 eV in the searches and then at 540 eV. HSE06, DD-PBE0 and HISS are single points at those structures, at 510 eV. DD-PBE0 has 1/ε∞ = 0.267 of exact exchange, by the film's calculated ε∞, and HISS is a double range-separated hybrid. An even number of electrons was relaxed without spin, and then tested for a lower magnetic state in r²SCAN, but in the hybrids only at saddles with a narrow gap. \"HSE06, relaxed\" is no single point, but has each structure converged again in HSE06. At each charge DFT relaxed starting structures about the site, and for a full shell that stayed there a learned potential proposed more. The lowest form at the site was taken, which needn't be the lowest in the cell. Where hops were searched, it then settled, step by step, into any lower minimum that it reaches with its electrons kept, either over less than 0.2 eV or, if that minimum is no hop away, by a way no higher than its lowest hop. Values are for the settled form unless they say otherwise. A vacancy lies at that O site of the perfect film which is left over when all O are matched to those by the least movement, so it can move while trapped electrons stay on some of the same metals. An ionised one often settles at another site, and its main level then includes that move. Annealing, which wasn't done, would let an ionised one find lower sites and the glass close up further about it, and so raise its levels. A formation energy has the Fermi level at the conduction edge, counts O from ½O₂ and H from ½H₂ at rest, and has Kumagai and Oba's correction for a charge's images. A level (q/q′) is the Fermi level at which those charges tie. Levels are counted from the same method's conduction edge in the perfect cell, with its atoms at rest, so a negative one is in the gap and a positive one in the band. That edge is at Γ, from a 2×2×2 mesh. Electrons that spread over more than a quarter of the atoms are the band's, and give no value. Atoms' shares and charges, lengths and harmonic wavenumbers are r²SCAN's. A free energy adds the ideal gas and three modes for each atom that comes or goes, and no other change in the film's vibrations or edges. To see whether the glass itself had relaxed, each full shell's form was undone, with any missing O put back in the best of up to 25 holes. A form one hop away wasn't, and may include such a gain. It's the end of one of the lowest few hops, and others may end lower. In, Ga and Zn count as bonded to O within 2.65, 2.35 and 2.5 Å, and to H within 2.45, 2.2 and 2.25. A bond to O is broken or made if it passes that by 0.15 Å on both sides. Coordinates are in Å from the O, the vacant site, the H or the middle of two H.", "film's_making": "The film is modelled by 8 cubic, periodic and stoichiometric cells of 171 atoms, with no surface and no hydrogen of their own. A learned potential cooled each from a melt, at 10 K/ps from 1,900 to 700 K, at no pressure. r²SCAN relaxed the cells to zero pressure, though a cube keeps a shear stress of about 1 GPa, and aged them: it put a vacancy (neutral, and +2) or a proton at each O, or a hydride beside each metal atom, relaxed, undid that and relaxed again, and kept any form that was over 0.04 eV lower with no O–O or metal–metal bond. A wider search can still find lower ones. A sputtered or ALD film isn't made so, and its structure may differ.", "known_errors": "At 34 sites r²SCAN's search was repeated with twice the effort and another seed. Of their 60 forms, 49 kept their energy within 0.05 eV. Seven came out lower, by up to 0.4 eV (about 30% of r²SCAN's gap), and four higher, by up to 0.75. Forms in five compositions were relaxed again in cells eight times as large, in r²SCAN at the lower cutoff and with no new search. Some bare vacancies then gave their electrons to the band, and fell by 0.4 to 1.5 eV (30% of r²SCAN's gap or more), so the small cell can hold forms that a film wouldn't. They were all three neutral ones whose filled level lay within 0.3 eV of the conduction edge, three of 13 from there to 0.7, and seven of nine at +1 within 0.6, but none of 13 deeper forms. With electrons kept at the defect, 39 levels moved by 0.05 eV (root mean square; 4% of that gap), and 81 formation energies by 0.06, but 20 others, in which more than five atoms move over 0.5 Å, by 0.18 (15%). At the same structures, 16 r²SCAN levels differed in VASP by 0.04 eV, and 40 formation energies by 0.07 (root mean squares; 3 and 5% of the gap). From each method's conduction edge, 29 levels lay on average 0.57 eV higher in r²SCAN than in the RPA with G₀W₀'s edge, and 0.40 higher in HSE06 (19 and 14% of G₀W₀'s gap). DD-PBE0's and HISS's differed from the RPA's by 2 and 5% of it (root mean squares), though their gaps are 17% wider. Where the ionised vacancy barely stays at its site, how far it settles depends on the search. ", "lab_check": "We found no measured thermodynamic level or formation energy of this defect in an amorphous film, so those and their trends with composition are unchecked. In crystalline ZnO, each method makes the vacancy deep, with no stable +1 charge, as is observed. Its filled level's depth there was 32% (1.0 eV) less than its absorption peak's energy in HSE06, which misses our bar of 0.8 eV, and 9 to 11% less in DD-PBE0 and HISS. With no bar set, 53 neutral vacancies' filled levels in amorphous InGaZnO₄ were compared with the mean optical depths of states in two sorts of transistor, which were put down to vacancies only by comparison with DFT. On average HSE06's were 17 and 31% too shallow, DD-PBE0's 36 and 13% too deep, and HISS's within 15%. HSE06's gap of amorphous InGaZnO₄ is 21% under measured ones, and DD-PBE0's and HISS's are 8 to 9% over.", "cell": {"atoms": "In36 Ga18 Zn18 O99", "side_Å": 12.94, "film's_density_g/cm³": 6.1}, "site": "cell 8, site 120 (InGa2), an O that was chosen at random, apart from its cell's others", "that_O_in_the_perfect_film": {"its_metals_(and_how_many_O_each_has)": "Ga at 1.82 Å (4 O), Ga at 1.92 Å (5 O), In at 2.11 Å (6 O)", "Bader_charge_e": -1.29, "electron's_potential_energy_over_the_mean_at_O_eV": 0.17, "atoms_within_3.5_Å_xyz": "O 0.00 0.00 0.00; Ga 1.81 -0.19 0.04; Ga -1.13 -0.32 -1.52; In -1.12 1.33 1.19; O -2.39 0.84 -0.65; O -1.04 -2.19 -1.33; O 2.19 0.95 -1.42; O 0.67 2.58 1.23; O 2.12 -2.03 -0.26; O -2.40 -0.38 1.81; O -0.41 0.27 -3.20; O -0.12 2.96 -1.41; O 3.24 0.24 1.06"}, "cell's_gap_eV": {"r²SCAN": 1.18, "HSE06": 2.25, "DD-PBE0": 3.1, "HISS": 3.16, "HSE06, relaxed": 2.33}, "calculated_static_permittivity_in_the_correction": 13.8, "charges": [{"charge": "+2", "starting_structures": "27", "has_settled_at_another_O_site": {"its_metals_(and_how_many_O_each_has)": "Zn at 1.96 Å (4 O), Ga at 1.98 Å (5 O), In at 2.00 Å (5 O), Ga at 2.16 Å (5 O)", "Bader_charge_e": -1.3, "electron's_potential_energy_over_the_mean_at_O_eV": -0.29}, "from_the_chosen_site_Å": 3.99, "film's_change": {"furthest_move": "O by 2.53 Å", "move_over_0.5_Å": "3 O", "bonds_broken": "3 In–O, 1 Ga–O and 2 Zn–O", "bonds_made": "2 In–O, 2 Ga–O and 1 Zn–O"}, "atoms_within_3.5_Å_xyz": "O 0.26 0.62 1.40; In 0.62 0.08 -1.79; O -0.81 1.54 -1.16; Ga -0.79 1.92 0.64; Zn -1.74 -1.41 0.18; Ga 1.98 0.01 1.17; O 2.37 0.59 -0.56; O -0.27 -2.50 -0.60; Zn -0.52 -0.51 2.82; O -1.13 -2.05 1.83; O 1.93 -1.81 1.42; O -2.52 1.44 1.02; Ga 0.47 -2.98 1.10; O -3.14 -0.72 -0.85; O -0.73 -0.86 -3.18; O 2.02 -1.49 -2.36", "formation_energy_eV": {"r²SCAN": 2.35, "HSE06": 2.51, "DD-PBE0": 3.27, "HISS": 3.5, "HSE06, relaxed": 2.55}, "of_which_the_images'_correction_in_r²SCAN_eV": 0.37, "formation_energy_at_the_chosen_site,_before_it_settles_eV": {"r²SCAN": 3.73, "HSE06": 3.84, "DD-PBE0": 4.59, "HISS": 4.73, "HSE06, relaxed": 3.9}}, {"charge": "+1", "starting_structures": "4, of which 1 gave electrons to the conduction band", "trapped_electrons": {"of_the_highest_filled_level": "Ga with 3 O has 29% (and gains 0.50 e), In with 5 O has 11% (and gains 0.20 e)", "closest_of_those_metals": "Ga–In at 3.18 Å, against 3.49 in the perfect film"}, "film's_change": {"furthest_move": "Zn by 0.98 Å", "move_over_0.5_Å": "1 Zn and 1 O", "bonds_broken": "1 Ga–O and 2 Zn–O", "bonds_made": "1 In–O and 2 Zn–O"}, "trapped_electrons'_Kohn–Sham_level_eV": {"r²SCAN": -0.71, "HSE06": -1.26, "DD-PBE0": -2.05, "HISS": -1.88, "HSE06, relaxed": -1.24}, "formation_energy_eV": {"r²SCAN": 3.97, "HSE06": 4.07, "DD-PBE0": 4.48, "HISS": 4.85, "HSE06, relaxed": 4.1}, "of_which_the_images'_correction_in_r²SCAN_eV": 0.11}, {"charge": "0", "starting_structures": "28", "trapped_electrons": {"of_the_highest_filled_level": "Ga with 3 O has 21% (and gains 0.66 e), In with 4 O has 17% (and gains 0.54 e)", "closest_of_those_metals": "Ga–In at 2.61 Å, against 3.49 in the perfect film"}, "film's_change": {"furthest_move": "Zn by 1.12 Å", "move_over_0.5_Å": "1 Zn, 1 In and 1 O", "bonds_broken": "2 In–O, 1 Ga–O and 2 Zn–O", "bonds_made": "1 In–O and 2 Zn–O"}, "atoms_within_3.5_Å_xyz": "In -0.52 0.78 1.31; Ga 1.66 -0.18 0.23; O -1.92 0.71 -0.46; Ga -1.28 -0.33 -1.81; O 1.95 0.93 -1.34; O -1.01 -2.05 -1.26; O 2.14 -1.95 -0.25; O 0.70 2.64 1.17; O -2.25 -0.42 1.92; O -0.31 3.04 -1.40; Zn -3.30 -0.70 0.22; O -0.46 0.29 -3.34; O 3.26 0.40 0.96", "trapped_electrons'_Kohn–Sham_level_eV": {"r²SCAN": -0.82, "HSE06": -1.45, "DD-PBE0": -2.24, "HISS": -2.04, "HSE06, relaxed": -1.52}, "formation_energy_eV": {"r²SCAN": 3.62, "HSE06": 3.43, "DD-PBE0": 3.47, "HISS": 3.79, "HSE06, relaxed": 3.43}}], "level_(+2/0)_from_the_conduction_edge_eV": {"r²SCAN": 0.64, "HSE06": 0.46, "DD-PBE0": 0.1, "HISS": 0.15, "HSE06, relaxed": 0.44}, "stable_charge_at_the_conduction_edge,_before_any_hop": {"r²SCAN": "+2", "HSE06": "+2", "DD-PBE0": "+2", "HISS": "+2", "HSE06, relaxed": "+2"}, "those_methods_agree_on_it": true, "levels_with_every_charge_at_the_chosen_site_eV": {"(+2/0)": {"r²SCAN": -0.06, "HSE06": -0.21, "DD-PBE0": -0.56, "HISS": -0.47, "HSE06, relaxed": -0.23}, "(+2/+1)": {"r²SCAN": 0.24, "HSE06": 0.22, "DD-PBE0": -0.11, "HISS": 0.13, "HSE06, relaxed": 0.21}, "(+1/0)": {"r²SCAN": -0.36, "HSE06": -0.64, "DD-PBE0": -1.01, "HISS": -1.06, "HSE06, relaxed": -0.67}}, "correlation_energy_U_there,_the_second_electron's_level_less_the_first's_eV": {"r²SCAN": -0.6, "HSE06": -0.86, "DD-PBE0": -0.91, "HISS": -1.19, "HSE06, relaxed": -0.88}, "note_on_the_runs": "A run of rough relaxations has up to four, with the time of all and the steps of the longest.", "run_times": ["rough r²SCAN relaxations of a search, in our DFT code, 29 runs (170 to 171 atoms): 51 to 553 s each on 8 vCPUs (AMD EPYC).", "relaxations with a learned potential, and not DFT, 2 runs (170 atoms): 4 to 6 s each on one shared H100.", "r²SCAN relaxation and single point, in our DFT code, 6 runs (170 to 171 atoms): 203 to 319 s each on 8 vCPUs (AMD EPYC).", "single points in HSE06, DD-PBE0, HISS, with the search for lower states, in our DFT code, 5 runs (170 to 171 atoms): 39 to 87 s each on one H200.", "HSE06 relaxation and single point, in our DFT code, 5 runs (170 to 171 atoms): 25 to 45 s each on one H200.", "rough r²SCAN relaxations of a search, in our DFT code (170 atoms): 268 s on 4 vCPUs (AMD EPYC).", "the molecule O₂ in each method, in our DFT code (2 atoms): 291 s on 8 vCPUs (AMD EPYC).", "r²SCAN force constants by finite differences, in our DFT code (171 atoms): 235 s on 8 vCPUs (AMD EPYC).", "single points in r²SCAN, HSE06, DD-PBE0, HISS, with the search for lower states, in our DFT code (171 atoms): 142 s on one H100.", "single points in HSE06, with the search for lower states, in our DFT code (171 atoms): 44 s on one H200."]}